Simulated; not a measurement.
{"step": "Ni(tmeda)(C2H4)Cl* → Ni(tmeda)Cl* + C2H4*", "abbreviations": {"tmeda": "tetramethylethylenediamine, C6H16N2"}, "face": "Ni₂Al₃(10-11)", "about": "Part of a network of reactions for the thermal atomic layer deposition of Ni2Al3 on itself. The slab was cut from the crystal at rev-vdW-DF2's lattice (a = 4.023, c = 4.895 Å), and is 8.5 Å thick, with its lowest 56% of atoms held and Al outermost. In rev-vdW-DF2 it had the lowest surface energy of 27 endings of 9 low-index faces that aren't polar, each in its smallest cell, at chemical potentials midway between those of the film's equilibria with its two neighbouring solids. In rev-vdW-DF2's tests of this slab with Cl, CO and an adatom, a finer k-mesh than the energies' moved an energy of adsorption by up to 0.01 eV (0.9%), a wider cell (where the site was the same) by 0.01 eV (0.9%), and more held layers by 0.04 eV (2.9%), where the percentages are of those energies' mean size.", "method": "Plane-wave PAW DFT in our DFT code. rev-vdW-DF2 made the structures and vibrations, from starts that learned potentials proposed, and r²SCAN+rVV10, optB88-vdW and RPBE are single points on those structures. optB88-vdW is close kin to rev-vdW-DF2, so their agreement shows little, and RPBE has no dispersion, so it binds large fragments too weakly. A star marks what is adsorbed. Each fragment is alone in its cell on a clean face, where a film that grows is crowded and rough. Energies are electronic, with no zero-point energy unless they say so. The slab is Al96Ni48, with its lowest 80 atoms held, in a cell of 1.93 nm² by 27.5 Å, with a dipole correction. Its k-mesh is 2×2 shifted for structures and 3×3 for energies, which are extrapolated from a Gaussian smearing of 0.2 eV. Each energy had a search for lower electronic states. rev-vdW-DF2's also tested for a magnet, and the other methods have spin only where it found one. Wavenumbers are with the slab held still, so by the reduced mass the stretch of a bond to one of its atoms is too low, by up to about half where that atom is much the lighter. Reactants and products are each at their lowest found, and apart, from runs that aren't among those timed here. Atoms count as bonded within 1.22 times the sum of their covalent radii plus 0.1 Å, and hollows of different stacking aren't told apart.", "search": "The learned potential PET-MAD began 32 scans, and refined the lowest, which it also tried at 24 other places. Another learned potential climbed from 32 copies of the lowest tops. DFT tried 1 of the lowest paths, and a lower one may exist. Moves between sites and conformers are taken to be faster than the step. One calculator jumped between all these structures, which is the likely cause of any warning on its trajectory's energy.", "known_errors": ["Against 15 barriers of small molecules on Ru, Rh, Ir and NiAl, derived from measurements (three are those of functionals that match molecular beams, one of them RPBE), the mean absolute error was 0.41 eV (46% of the mean size) in rev-vdW-DF2, 0.50 (55%) in r²SCAN+rVV10, 0.35 (39%) in optB88-vdW and 0.16 (18%) in RPBE. On average rev-vdW-DF2 put the 7 from the gas 0.56 eV (77%) too low, the 5 splittings on the surface 0.29 eV (31%) too low and the 3 recombinations 0.28 eV (22%) too high. In rev-vdW-DF2, 29 differences between them of over 0.2 eV (0.87 on average) were 58% off, and 86% had the right sign. So rev-vdW-DF2 missed our pass mark (0.2 eV and 25%, with differences under 50% off and 85% right in sign). RPBE met it. Trends between faces are barely tested. No measured case had a halogen, a precursor or a large ligand, or was on Mo or a silicide.", "In all 26 whole reactions that were checked against tabulated enthalpies (of metal halides, carbonyls and RuO₄), all four methods put the way from the gaseous precursor to the film too far uphill, by a mean 1.6 to 1.9 eV a molecule (47% to 57% of the mean size). Their spread doesn't show this error, and how it's shared among the steps is unknown.", "A random 162 steps were searched again on PET-MAD alone, about three times as hard and from another seed. In rev-vdW-DF2 its top was over 0.1 eV lower (about 14% of a typical barrier) in 24, and that much higher in 11. Only 10 of the lower ones were converged saddles that lead to the products, and those were at most 0.5 eV lower.", "As a test of the program alone, VASP made r²SCAN+rVV10 single points on the same structures for 1099 steps of smaller fragments without spin. Its barriers differed from our DFT code's by a mean 0.004 eV (0.6% of their mean size), and by at most 0.03."], "outcome": "The top is a saddle that was converged on DFT's forces, with a negative curvature along its mode. DFT relaxations from its two sides gave the structures before and after it. Those could stop at 0.05 eV/Å, so either may be a shelf and no true minimum.", "top_above_the_reactants_eV": {"rev-vdW-DF2": 0.01, "r²SCAN+rVV10": 0.03, "optB88-vdW": -0.03, "RPBE": 0.0, "range": "0.06 eV, of values near zero (0.06 eV without RPBE)"}, "reaction_energy_eV": {"rev-vdW-DF2": -2.11, "r²SCAN+rVV10": -2.22, "optB88-vdW": -2.13, "RPBE": -1.9, "range": "0.32 eV, 15% of their mean size (0.11 eV without RPBE)", "signs": "agree"}, "rates": {"about": "By transition-state theory, at kT/h over the highest in free energy of the top and the two sides, with no tunnelling, diffusion or count of equivalent paths. Where two fragments meet, a constant is per site, and is to be multiplied by both coverages. The adsorbate's atoms vibrate harmonically on a rigid slab, with imaginary modes and those under 50 cm⁻¹ raised to that, which understates the entropy of what is loosely bound.", "°C": [200, 300, 400], "forward": {"rev-vdW-DF2_zero_point_change_to_the_top_eV": -0.01, "rev-vdW-DF2_prefactor_over_the_top_at_300_°C_per_s": "2.9e+12", "log10_rate_constant_per_s": {"rev-vdW-DF2": [12.5, 12.5, 12.5], "r²SCAN+rVV10": [12.2, 12.3, 12.3], "optB88-vdW": [12.8, 12.8, 12.7], "RPBE": [12.5, 12.5, 12.5], "range": [0.6, 0.5, 0.4], "range_without_RPBE": [0.6, 0.5, 0.4]}}, "backward": {"rev-vdW-DF2_zero_point_change_to_the_top_eV": -0.06, "rev-vdW-DF2_prefactor_over_the_top_at_300_°C_per_s": "5.0e+13", "log10_rate_constant_per_s": {"rev-vdW-DF2": [-8.3, -4.4, -1.6], "r²SCAN+rVV10": [-9.6, -5.5, -2.6], "optB88-vdW": [-8.0, -4.2, -1.5], "RPBE": [-6.0, -2.5, 0.0], "range": [3.6, 3.0, 2.6], "range_without_RPBE": [1.6, 1.3, 1.1]}}}, "in_rev-vdW-DF2": {"apart": {"Ni(tmeda)(C2H4)Cl*": "Ni to 4 Al; C to 1 Al (×2); Cl to 1 Al", "Ni(tmeda)Cl*": "Ni to 4 Al; N to 1 Al; Cl to 1 Al", "C2H4*": "C to 1 Al (×2)"}, "along_the_path": {"before": {"eV_against_the_top_on_the_structures_mesh": -0.01, "parting_Ni1–C2_Å": 2.21, "bonded": "Ni to 4 Al; C to 1 Al (×2); Cl to 1 Al"}, "top": {"eV_against_the_top_on_the_structures_mesh": 0.0, "parting_Ni1–C2_Å": 2.64, "bonded": "Ni to 4 Al; C to 1 Al (×2); Cl to 1 Al"}, "after": {"eV_against_the_top_on_the_structures_mesh": -0.96, "parting_Ni1–C2_Å": 4.27, "bonded": "Ni to 4 Al; C to 1 Al (×2); Cl to 1 Al"}}, "at_the_top": {"bonds_to_the_slab_Å": {"Ni1–Al(s)": [2.39, 2.41, 2.44, 2.48], "C2–Al(s)": [2.13], "C5–Al(s)": [2.08], "Cl32–Al(s)": [2.33]}, "own_bonds_Å": {"C2–C5": 1.55, "Ni1–N12": 2.22, "C8–N12": 1.48, "N12–C13": 1.48, "N12–C17": 1.5, "C17–C20": 1.53, "C20–N23": 1.46, "N23–C24": 1.46, "N23–C28": 1.46, "Ni1–Cl32": 2.46}, "bader_charge_e": -3.16, "bader_charges_e": {"Ni1": -1.15, "C2": -0.61, "C5": -0.62, "C8": 0.29, "N12": -0.92, "C13": 0.29, "C17": 0.29, "C20": 0.34, "N23": -0.94, "C24": 0.34, "C28": 0.34, "Cl32": -0.77}, "work_function_eV": {"clean": 3.88, "with_it": 3.48}, "largest_move_of_a_slab_atom_Å": 0.44, "wavenumbers_cm-1": "27 45 52 60 66 72 93 109 123 131 142 148 155 186 202 210 223 234 239 246 259 290 313 317 354 370 380 425 440 448 466 501 550 557 771 797 884 892 937 962 979 1006 1008 1020 1034 1065 1080 1083 1091 1122 1138 1153 1177 1190 1209 1252 1289 1304 1346 1370 1373 1376 1387 1396 1408 1414 1420 1424 1430 1433 1435 1439 1443 1447 1454 1457 2779 2807 2818 2839 2870 2874 2881 2885 2914 2941 2966 2974 2977 2980 2996 3012 3018 3022 3028 3055", "structure_Å": "Ni1 0.00 0.00 1.57; C2 1.38 -2.19 2.10; H3 1.25 -1.53 2.98; H4 2.43 -2.52 2.23; C5 0.42 -3.40 2.11; H6 0.89 -4.26 2.63; H7 -0.49 -3.16 2.70; C8 -1.66 1.36 3.70; H9 -2.29 1.39 4.61; H10 -0.79 2.02 3.82; H11 -2.25 1.73 2.85; N12 -1.23 -0.03 3.42; C13 -2.46 -0.81 3.15; H14 -3.14 -0.78 4.01; H15 -2.20 -1.86 2.93; H16 -2.97 -0.39 2.27; C17 -0.65 -0.63 4.66; H18 -0.43 -1.69 4.43; H19 -1.46 -0.63 5.42; C20 0.58 0.04 5.28; H21 0.65 1.08 4.96; H22 0.43 0.07 6.39; N23 1.85 -0.61 4.96; C24 1.99 -1.91 5.60; H25 1.99 -1.83 6.71; H26 1.18 -2.59 5.31; H27 2.93 -2.37 5.28; C28 2.98 0.24 5.28; H29 3.91 -0.25 4.96; H30 3.06 0.44 6.37; H31 2.89 1.20 4.75; Cl32 1.49 1.75 2.43; Al(s) -0.94 -1.45 -0.10; Al(s) 1.21 1.61 0.12; Al(s) -1.42 1.16 0.04; Al(s) 1.69 -1.16 0.26; Al(s) -0.25 -4.10 0.27"}}, "notes": ["Whatever has over nine atoms other than H is in a wider cell than the rest. Each energy is taken against its own cell's clean slab."], "doubts": ["Some of these results are doubtful; see the notes after them."], "notes_on_the_results": {"doubts": ["On a rigid slab the saddle has no imaginary mode, so its lowest one is left out of the rates."]}, "run_times": ["a search for a fragment's poses with the learned potential PET-MAD (176 atoms): 2,220 s on 16 vCPUs (Intel Xeon).", "a search for a step's saddles with the learned potential PET-MAD (176 atoms): 2,810 s on 16 vCPUs (Intel Xeon).", "rev-vdW-DF2 search for a saddle and its ends in our DFT code, with the learned potential PET-MAD choosing the steps (176 atoms): 5,559 s on 16 vCPUs (Intel Xeon).", "rev-vdW-DF2 relaxation of a slab in our DFT code (144 atoms): 128 s on 16 vCPUs (Intel Xeon).", "rev-vdW-DF2 single point on a slab in our DFT code, with a search for lower electronic states, 2 runs (144 atoms): 99 to 707 s each on 16 vCPUs (AMD EPYC, Intel Xeon).", "r²SCAN+rVV10 single point on a slab in our DFT code, with a search for lower electronic states, 2 runs (144 to 176 atoms): 380 to 494 s each on 16 vCPUs (Intel Xeon).", "optB88-vdW single point on a slab in our DFT code, with a search for lower electronic states, 2 runs (144 to 176 atoms): 102 to 108 s each on 16 vCPUs (AMD EPYC).", "RPBE single point on a slab in our DFT code, with a search for lower electronic states, 2 runs (144 to 176 atoms): 76 to 167 s each on 16 vCPUs (AMD EPYC, Intel Xeon).", "searches for saddles and their ends with a learned potential, and not DFT (176 atoms): 14 s on one shared H100.", "a run of our DFT code that needed more memory (176 atoms): 512 s on 16 vCPUs (Intel Xeon).", "rev-vdW-DF2 single point on a slab in our DFT code, with a search for lower electronic states (176 atoms): 784 s on 32 vCPUs (AMD EPYC).", "rev-vdW-DF2 force constants of an adsorbate by finite differences in our DFT code, 6 runs (176 atoms): 1,087 to 2,182 s each on 16 vCPUs (AMD EPYC, Intel Xeon)."]}